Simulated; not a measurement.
{"formula": "Ca2LaPd2", "space_group": "P2_1/m", "property": "orbital make-up of the electronic states", "method": {"name": "r²SCAN, with Löwdin's projections of the states", "program": "our DFT code", "known_error": "In our tests on 61 crystals, our DFT code and VASP agreed within 0.05 eV on a centre and 1 point on a share nine times in ten, but another choice of orbitals often changes a share by 10 to 60% of itself, and typically moves a centre by 0.1 eV, or by 0.3 for an early metal's d and 0.7 for a metal's p."}, "notes": ["Our DFT code projects the states on free atoms' orbitals, made orthogonal by Löwdin's method, and our own script averages over energy, so counts and shares are approximate.", "A shell's centre is the mean energy of the middle 80% of its filled states, over all its element's atoms, and its marks are the means around their 10% and 90% points. Its count includes its share of the bonds, so a formally empty shell has one too.", "Energies are from the Fermi level, and states are counted down to −12 eV, or −17 for La 5d. A shell may have gaps between its marks, so its centre is a mean and needn't be a level. Weight in a distant band can pull a mark far out, and the centre too.", "Densities of states are of both spins, and are converged to about 5%, except beside narrow peaks and in dips. Those at the Fermi level are averaged over about 0.1 eV, so beside a steep edge they take in its tail.", "The rest of the states lies in shells that aren't named, such as most elements' outer s, or in no orbital, as between the atoms. Most metals' empty p shells aren't projected on, so their neighbours' counts and shares take in part of that weight.", "The empty d shell of Ca is projected on for the shares, and not for the counts.", "The d shells of Ca and La are wide enough to take in part of the neighbours' states, so their weight in the filled states and at the Fermi level can be too high.", "The f shell of La is empty in the free atom, so its count is mixed in from other states, and its weight in the filled states and at the Fermi level depends much on the projection."], "structure": {"cell": {"a": 5.774, "b": 4.506, "c": 10.972, "beta": 96.1}, "sites": [["Ca", "2e", 0.1132, 0.25, 0.3802], ["Ca", "2e", 0.2445, 0.25, 0.0354], ["La", "2e", 0.3959, 0.25, 0.7107], ["Pd", "2e", 0.6386, 0.25, 0.4722], ["Pd", "2e", 0.7593, 0.25, 0.1455]], "relaxed_in": "r²SCAN", "starting_structure": "a calculated one from the Alexandria database"}, "values": {"filled_shells": {"La 5d": {"electrons_per_atom": 2.3, "centre_eV": -1.91, "lower_mark_eV": -3.9, "upper_mark_eV": -0.2}, "La 4f": {"electrons_per_atom": 0.2, "centre_eV": -2.4, "lower_mark_eV": -3.6, "upper_mark_eV": -0.3}, "Pd 4d": {"electrons_per_atom": 9.5, "centre_eV": -3.15, "lower_mark_eV": -3.9, "upper_mark_eV": -2.5}}, "states_at_the_fermi_level_per_eV_per_atom": 0.57, "mean_states_per_eV_per_atom_in_ranges_from_the_fermi_level": {"−1.5 to 0 eV": 0.48, "−0.3 to 0 eV": 0.56, "0 to 0.3 eV": 0.5, "0 to 1.5 eV": 0.89}, "shares_at_the_fermi_level_percent": {"La 5d": 38, "Ca 3d": 23, "Pd 4d": 7, "La 4f": 2, "the rest": 30}, "states_at_the_fermi_level_per_eV_per_atom_of_its_element": {"Ca 3d": 0.33, "La 5d": 1.08, "La 4f": 0.061, "Pd 4d": 0.094}}, "ground_state": {"method": "r²SCAN", "program": "our DFT code", "energy_above_hull_meV_per_atom": 65, "magnetic_order": "none"}, "notes_on_the_results": {"notes": ["Within 1.5 eV of the Fermi level the density of states, per eV and atom and averaged over about 0.1 eV, is highest (1.66) at the upper end of that range. Within 1.5 eV of the Fermi level it is lowest (0.25) at the lower end of that range."]}, "run_times": {"this_property": ["Our DFT code, r²SCAN single point with density of states, 2 runs (10 atoms, 192 k-points, 1,080-point k-mesh for the density of states): 34 to 44 s each on 16 vCPUs (AMD EPYC).", "Of these, the runs added for the analysis of the shells (methods run: r²SCAN) used 9.1 vCPU-minutes.", "Of these, the runs added for the analysis of the Fermi level (methods run: r²SCAN) used 12 vCPU-minutes.", "A calculation may also rest on runs that weren't added for it."]}}